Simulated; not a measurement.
{"formula": "SrCeO2I", "space_group": "Cmcm", "property": "refractive index and optical absorption", "method": {"name": "r²SCAN+U by independent particles, moved to HSE06's gap, without excitons, local fields, phonons or spin–orbit coupling", "program": "dft", "known_error": "We have no test on magnets, and in our tests on 54 other crystals with direct gaps over 1.2 eV, it missed the refractive index measured below the gap by 3% on average."}, "notes": ["Spin–orbit coupling, which is left out, splits a partly filled f shell, and may change the gap and this spectrum markedly.", "The onsets share the error of HSE06's gap. We have no test on such magnets, and in our tests on 44 magnetic insulators of 3d metals HSE06 missed the measured gap by 0.7 eV on average.", "Coordinates of k are in the reciprocal axes of the conventional cell.", "The remaining notes are on the crystal's structure and ground state.", "In our tests on UO₂, CeO₂ and CeF₃, the gap in r²SCAN+U was about 1 to 3 eV too narrow (against the measured gaps in Chen and Kaltsoyannis, J. Phys. Chem. C 126, 11426, 2022; Lukens et al., Chemical Science, 2023; and Itoh et al., Journal of Luminescence, 2009).", "r²SCAN+U can choose the wrong magnetic order, or give one to a crystal that really has none."], "caution": "Some of these results are doubtful; see the notes after them.", "structure": {"cell": {"a": 5.989, "b": 13.648, "c": 5.955}, "sites": [["Sr", "4c", 0, 0.0826, 0.25], ["Ce", "4c", 0, 0.4262, 0.25], ["O", "8e", 0.2643, 0, 0], ["I", "4c", 0, 0.7521, 0.25]], "relaxed_in": "r²SCAN+U (U = 1 eV on Ce)", "starting_structure": "a calculated one, made by putting other elements into a structure from the Materials Project or the Crystallography Open Database and relaxing it with the learned potential PET-OMat"}, "values": {"refractive_index_at_long_wavelengths": 1.94, "electronic_permittivity": 3.76, "refractive_index_at_589_nm": 1.99, "refractive_index_at_589_nm_by_polarisation": {"along a": 2.0, "along b": 1.93, "along c": 2.02}, "birefringence_at_long_wavelengths": 0.085, "birefringence_at_589_nm": 0.094, "abbe_number": null, "onset_of_direct_absorption_at_1_per_μm_eV": 3.01, "onset_above_band_gap_eV": 0.64, "onset_of_direct_absorption_at_10_per_μm_eV": 6.12, "direct_absorption_at_589_nm_per_μm": 0, "efficiency_of_an_ideal_solar_cell_0.5_μm_thick_by_direct_absorption_percent": 5.1}, "ground_state": {"method": "r²SCAN+U", "program": "dft", "energy_above_hull_meV_per_atom": 0, "magnetic_order": "ferromagnetic", "kind_of_order_is_decided_in_this_method": false}, "notes_on_the_results": {"notes": ["Every transition is moved up by 1.32 eV, which makes the least direct gap 2.41 eV, as in HSE06. The band gap in HSE06 is 2.36 eV, and without phonons nothing is absorbed between the two.", "The transition across r²SCAN+U's least direct gap, at the zone-boundary point k = (0, 1, 0), is forbidden or nearly so: its Kane energy 2|p|²/m is under 0.01 eV. No transition at that point up to 3.0 eV higher has a mean Kane energy of 1 eV.", "Direct absorption that is under 1 per μm, but can still matter in a thick piece, begins at the least direct gap of 2.41 eV.", "The polarisations' onsets lie close together: their spread, from where one reaches 1 per μm to where all do, is 0.04 eV.", "Up to 9 eV, the mean ε₂, smoothed by 0.1 eV, has peaks of 0.33 at 4.6 eV, 6.2 at 7.6 eV and 6.5 at 8.3 eV.", "The mean index rises by 0.0476 from 656 to 486 nm, for an Abbe number of 20.8, which doesn't count, since the crystal absorbs at or near those wavelengths.", "Sunlight (AM1.5G) offers 8.0 mA/cm² above the band gap of 2.36 eV, of which a film 500 nm thick on a mirror, with no reflection at its front, absorbs 2.7. With only the radiative loss of a perfect absorber with that gap, a film's efficiency would be 5.1%. That is as uncertain as the absorption near the edge.", "The shift exceeds the gap that it corrects, so the strength of the absorption near the edge is uncertain. Where that absorption is strong, the index is uncertain too, even at long wavelengths. In a magnet one shift for all transitions is crude, and those within an ion's own shell, which colour many such crystals, are missing. If p, d or f levels of I form a band edge, spin–orbit coupling mixes them, which can brighten a weak or forbidden transition, though not one that parity forbids. r²SCAN+U misplaces the f levels of Ce, so the transitions from or to them are unreliable.", "The remaining notes are on the crystal's structure and ground state.", "The magnetic order is undecided, since the lowest states are too close to rank with confidence."]}, "run_times": {"this_property": ["HSE06 single point with band energies (10 atoms, 36 k-points, bands at 3 k-points, spin-polarised): 14 min on 16 vCPUs (AMD EPYC).", "r²SCAN+U single point with independent-particle optics, 2 runs (10 atoms, 192 k-points, spin-polarised): 5.6 min (1 k-point for the optics, 50 empty bands) and 45 min (79 empty bands, k·p interpolation between the k-points) on 4 vCPUs (Intel Xeon).", "Together these used 7.0 vCPU-hours."]}}